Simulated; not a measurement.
{"formula": "NaLa2NpO6", "space_group": "P2_1/c", "property": "Mössbauer parameters", "of": {"nucleus": "237Np"}, "method": {"name": "r²SCAN", "program": "dft", "known_error": "In our tests its isomer shifts missed 6 measured ones by 6 mm/s on average, of a range of 92."}, "notes": ["The parameters are for atoms at rest. They are calculated with harder PAW data than usual. Velocities are for the γ ray of 59.54 keV. They are calculated without the U, on the structure and in the magnetic order that r²SCAN+U gave. The coupling is eQVzz, for the ground level's tabulated quadrupole moment Q of +3886 mb (Stone, IAEA, INDC(NDS)-0833, 2021).", "The isomer shift is against NpAl₂, from the density at the nucleus by a straight line that is fitted to the measured shifts of 6 sites. So few sites, of which only one is in a metal, make the known error itself unsure. The one of Np(VI) was missed by 16 mm/s when it was left out of the fit. We haven't compared this nucleus's calculated couplings with measured ones.", "Spin–orbit coupling is left out, which can move the gradients at and beside Np. In our tests it moved some heavy elements' by next to nothing, and Bi's in Bi₂Se₃ by over half.", "The gradients are those of the magnetic state, whose order, uneven filling of the orbitals or slight distortion can give a site a gradient or an asymmetry that the structure's symmetry forbids.", "The remaining notes are on the crystal's structure and ground state.", "The ground state's moments on neptunium are the spins alone, without the orbital moments that spin–orbit coupling brings. The real moments on neptunium, and their order, may be quite different, or they may vanish.", "With spin–orbit coupling a gap in r²SCAN+U is usually too narrow, so it needn't be nearer the real one than the gap without.", "r²SCAN+U can choose the wrong magnetic order, or give one to a crystal that really has none."], "caution": "The crystal's structure or ground state is in some doubt; see the notes after the results.", "values": {"sites": {"Np": {"isomer_shift_mm_per_s": -38, "quadrupole_coupling_mm_per_s": null}}}, "structure": {"cell": {"a": 5.841, "b": 6.01, "c": 10.489, "beta": 121.42}, "sites": [["Na", "2a", 0, 0, 0], ["La", "4e", 0.2102, 0.0522, 0.741], ["Np", "2d", 0.5, 0, 0.5], ["O", "4e", 0.1659, 0.1915, 0.4423], ["O", "4e", 0.2007, 0.7251, 0.3976], ["O", "4e", 0.4329, 0.0851, 0.2841]], "relaxed_in": "r²SCAN+U (U = 1 eV on Np)", "starting_structure": "a calculated one from the Alexandria database"}, "ground_state": {"method": "r²SCAN+U", "program": "dft", "energy_above_hull_meV_per_atom": 63, "magnetic_order": "ferromagnetic", "kind_of_order_is_decided_in_this_method": false}, "notes_on_the_results": {"notes": ["At Np the calculation gives a quadrupole coupling eQVzz of +49.43 mm/s, from Vzz = +25.3 at 42° to its shortest bond (to O) and η = 0.52, with Vzz in 10²¹ V/m².", "No quadrupole coupling is given as a value, since the f shell may be partly filled, and this calculation can't be relied on for which of its orbitals are filled.", "No hyperfine field is given, since at Np it usually comes mostly from the 5f electrons' orbital moment, which needs spin–orbit coupling.", "The remaining notes are on the crystal's structure and ground state.", "The magnetic order is undecided, since the lowest states are too close to rank with confidence.", "The gap depends on the order: in r²SCAN+U and on the same k-points, another state, with opposed spins and no net moment, has a gap that is 0.05 eV wider.", "The electrons with a U may settle in several states, and this is the lowest that a search found in this cell."]}, "run_times": {"this_property": ["r²SCAN single point (20 atoms, 36 k-points, spin-polarised): 81 s on 4 vCPUs (Intel Xeon).", "r²SCAN single point (20 atoms, 120 k-points, spin-polarised): 70 s on 16 vCPUs (Intel Xeon).", "r²SCAN single point with electric field gradients (20 atoms, 120 k-points, spin-polarised, 800 eV cutoff): 2.1 min on 16 vCPUs (Intel Xeon).", "Together these used 58 vCPU-minutes."]}}